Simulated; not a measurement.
{"series": "The residual resistivity of amorphous Ti–Si–C with about 10 at.% C", "what_changes": "the share of Si, in place of Ti", "about": "These values are gathered from the members' own records, and the series may have further members that aren't given here. A pair of members is compared in the methods that have both. The methods disagree on it if two put it in opposite orders, each by more than any stated margin, and it's otherwise too close to tell if one is within that margin. Signs are counted likewise. A percentage is null where the mean size is within the margin. Agreement between methods doesn't show that they're right.", "quantities": [{"quantity": "the residual resistivity, in µΩ·cm", "methods_and_checks": ["The Kubo–Greenwood formula on plane-wave DFT in VASP, with our own extrapolation from an added scattering rate η to none, in three glasses of about 140 atoms that a learned potential quenched, with their atoms at rest after relaxations by a learned potential and then PBEsol. The cells' scatter leaves a value unsure by several per cent or more, in all the methods alike, so close members' order is unsure. We haven't tested the size of the glass's cell, or the speed of its quench. This method missed its lab check on glasses. r²SCAN (or PBEsol, for one with moments) was off by a factor of 1.5 on average, where our limit for passing is 1.35, against the measured resistivities of 14 amorphous alloys of transition metals with Si, Al or N. It was too low for 12 of them, and sevenfold too low for the richest in Si. It also put two of Ti with Si in the wrong order, among three pairs that differ only in composition. All were of two elements, only one had N, and none had Cu, Ru, Rh, Ir, B, C, O or two transition metals."], "members": [{"member": "17.9 at.% Si", "r²SCAN": 204.0, "PBEsol": 187.0, "LDA": 183.0}, {"member": "35.7 at.% Si", "note": "Up to 2 of a cell's light atoms ended within 1.6 Å of another, and so are bonded to each other.", "r²SCAN": 209.0, "PBEsol": 203.0, "LDA": 202.0}, {"member": "54.3 at.% Si", "note": "In our lab check, glasses with 65% of Si or more came out too low, by up to sevenfold. Up to 4 of a cell's light atoms ended within 1.6 Å of another, and so are bonded to each other.", "r²SCAN": 187.0, "PBEsol": 182.0, "LDA": 182.0}], "agreement": {"margin": 10.0, "all methods": {"on_each_member's_sign": {"agree": 3, "disagree": 0}, "on_each_pair's_order": {"agree": 1, "disagree": 0, "too_close_to_tell": 2}}, "PBEsol against r²SCAN": {"on_each_member's_sign": {"agree": 3, "disagree": 0}, "on_each_pair's_order": {"agree": 1, "disagree": 0, "too_close_to_tell": 2}, "mean_difference": -9.33, "mean_absolute_difference_as_percent_of_the_mean_size": 4.7, "mean_absolute_difference_in_changes_between_members_as_percent_of_their_mean_size": 54.5}, "LDA against r²SCAN": {"on_each_member's_sign": {"agree": 3, "disagree": 0}, "on_each_pair's_order": {"agree": 1, "disagree": 0, "too_close_to_tell": 2}, "mean_difference": -11.0, "mean_absolute_difference_as_percent_of_the_mean_size": 5.5, "mean_absolute_difference_in_changes_between_members_as_percent_of_their_mean_size": 72.7}}}]}